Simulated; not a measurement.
{"formula": "Sr3YRhO6", "space_group": "R-3c", "property": "dielectric response", "method": {"name": "r²SCAN perturbation theory, at 0 K", "program": "dft", "known_error": "In our tests against measurements, in r²SCAN, electronic permittivities under 5, in transition metals' compounds, were typically 10% off (4 crystals), and static ones under 20 were 4% off (85, mostly measured at room temperature)."}, "notes": ["The indices and the reflectance, at normal incidence, hold well below the gap and above the vibrations, and the polarisability is by Clausius and Mossotti's relation. A single permittivity is a mean over directions, and the single index and the reflectance follow from the mean electronic permittivity. The principal indices are listed lowest first, and the birefringence is their spread.", "Tensors have x along a and y in the plane of a and b, and a Born tensor is that of the atom at its site's listed position, with a row for each direction of the field.", "The listed frequencies are harmonic, at Γ and transverse, with each degenerate set given once. Stability away from Γ wasn't calculated.", "The remaining notes are on the crystal's structure and ground state.", "In our tests on compounds of Rh, Ir, Pd, Pt or Au with oxygen or a halogen, the gap in r²SCAN was typically 30 to 50% narrower than HSE06's, which may itself be too wide."], "structure": {"cell": {"a": 9.775, "c": 11.335}, "sites": [["Sr", "18e", 0.3696, 0, 0.25], ["Y", "6a", 0, 0, 0.25], ["Rh", "6b", 0, 0, 0], ["O", "36f", 0.0226, 0.179, 0.3877]], "relaxed_in": "r²SCAN", "starting_structure": "a calculated one from the Materials Project"}, "values": {"static_permittivity": 13.4, "electronic_permittivity": 4.43, "ionic_permittivity": 8.96, "refractive_index": 2.1, "principal_refractive_indices": [2.04, 2.04, 2.225], "birefringence": 0.185, "reflectance_below_the_gap": 0.126, "electronic_polarisability_Å3_per_formula_unit": 19.9, "static_permittivity_tensor": [[12.6, 0, 0], [0, 12.6, 0], [0, 0, 14.9]], "electronic_permittivity_tensor": [[4.16, 0, 0], [0, 4.16, 0], [0, 0, 4.95]], "born_charges_e": [{"site": "Sr", "mean": 2.63, "tensor": [[2.66, 0, 0], [0, 2.89, 0.37], [0, 0.27, 2.33]]}, {"site": "Y", "mean": 3.52, "tensor": [[2.26, 0, 0], [0, 2.26, 0], [0, 0, 6.05]]}, {"site": "Rh", "mean": 1.41, "tensor": [[1.28, -0.05, 0], [0.05, 1.28, 0], [0, 0, 1.65]]}, {"site": "O", "mean": -2.14, "tensor": [[-1.67, 0.41, -0.17], [0.34, -2.29, 0.36], [-0.23, 0.42, -2.45]]}], "infrared_active_frequencies_cm-1": [118, 125, 138, 146, 166, 175, 210, 244, 260, 307, 345, 374, 400, 411, 456, 484, 524], "permittivity_that_each_adds": [0.07, 0.01, 0.55, 0.16, 2.02, 2.07, 0.06, 0.2, 1.31, 0.1, 0.16, 0.0, 1.06, 0.08, 0.14, 0.62, 0.33], "other_optical_frequencies_cm-1": [108, 117, 121, 124, 150, 156, 169, 200, 208, 218, 223, 232, 264, 287, 322, 373, 380, 403, 481, 481, 516, 530, 536, 550, 578], "highest_polar_longitudinal_frequency_cm-1": 600}, "ground_state": {"method": "r²SCAN", "program": "dft", "energy_above_hull_meV_per_atom": 0, "magnetic_order": "none"}, "notes_on_the_results": {"notes": ["Of the 8.96 that the ions add to the mean permittivity, 2.07 comes from the vibration at 175 cm⁻¹ (kinetic energy 67% Sr, 12% O, 11% Rh and 10% Y), 2.02 from that at 166 cm⁻¹ (42% Rh, 37% Sr and 19% O) and 1.31 from that at 260 cm⁻¹ (46% Y, 29% O and 24% Rh). The lowest vibration that adds 0.1 or more is at 138 cm⁻¹ (59% Sr, 19% Rh and 14% Y), and adds 0.55. The polar vibrations' mean frequency, weighted by what each adds and taken over inverse squares, is 203 cm⁻¹.", "The lowest optical vibration's kinetic energy is 69% Sr and 25% Y, and the highest one's 100% O.", "The structure's symmetry forbids piezoelectricity."]}, "run_times": {"this_property": ["r²SCAN DFPT Γ-point phonons, permittivity and Born charges with their ground state (22 atoms, 54 k-points, 54-point k-mesh for the density and further k-points of its own for the field's response): 47 s on 16 vCPUs (AMD EPYC)."]}}